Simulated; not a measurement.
{"formula": "BaPt2In2", "space_group": "I4/mmm", "property": "electric field gradients and quadrupole couplings", "method": {"name": "r²SCAN", "program": "dft", "known_error": "These runs use's own PAW data, which differ from the ground state's."}, "notes": ["The gradients are for atoms at rest. Vzz is the tensor's principal value of largest size. A coupling is the size of eQVzz/h, for the isotope's tabulated quadrupole moment Q (Stone, IAEA, INDC(NDS)-0833, 2021).", "Spin–orbit coupling is left out, which can move the gradients at and beside Pt and In. In our tests it moved some heavy elements' by next to nothing, and Bi's in Bi₂Se₃ by over half.", "We haven't compared a gradient at Pt with measurement, so the known error doesn't cover it."], "caution": "Some of these results are doubtful; see the notes after them.", "values": {"sites": {"Ba": {"Vzz_1e21_V_per_m2": 9.71, "asymmetry": 0.0, "isotope": "137Ba", "quadrupole_coupling_size_MHz": 55.4, "highest_NQR_line_MHz": 27.7}, "Pt": {"Vzz_1e21_V_per_m2": -16.0, "asymmetry": 0.0, "Vzz_axis": "along c (towards a neighbouring Pt)"}, "In": {"Vzz_1e21_V_per_m2": null}}}, "structure": {"cell": {"a": 4.56, "c": 11.675}, "sites": [["Ba", "2a", 0, 0, 0], ["Pt", "4e", 0, 0, 0.3841], ["In", "4d", 0, 0.5, 0.25]], "relaxed_in": "r²SCAN", "starting_structure": "a calculated one from the Materials Project"}, "ground_state": {"method": "r²SCAN", "program": "dft", "energy_above_hull_meV_per_atom": 1, "magnetic_order": "none"}, "notes_on_the_results": {"notes": ["In 10²¹ V/m², Vzz comes out as +0.04 (asymmetry 0.00) at In. That isn't given as a value, since it changes much with the k-points.", "By Löwdin's projections in the DFT code, Pt's d orbitals hold 9.11 electrons, and dxy + dx²−y² − (dxz + dyz)/2 − dz² is +0.03, with z along the axis of Vzz. These counts move charge from anions to cations, so they compare only between sites with like neighbours, and to about 0.03 electron. A positive imbalance makes Vzz more positive, but uneven p orbitals, which aren't counted, often outweigh it.", "The gradient at Pt is what is left of large parts that cancel.", "At Ba, a coarser mesh of k-points may change the gradient by up to a quarter, or by 0.04 × 10²¹ V/m² where it is small.", "The remaining notes are on the crystal's structure and ground state.", "Learned potentials relaxed some other structures of this formula and put them higher, and DFT didn't calculate them, so one may still be lower."]}, "run_times": {"this_property": ["r²SCAN single point with electric field gradients (5 atoms, 3,888 k-points): 53 s on 4 vCPUs (Intel Xeon).", "r²SCAN single point with electric field gradients on a coarser k-mesh as a check (5 atoms, 1,600 k-points): 14 s on 4 vCPUs (Intel Xeon).", "r²SCAN single point (5 atoms, 864 k-points): 18 s on 4 vCPUs (AMD EPYC).", "Together these used 5.7 vCPU-minutes."]}}